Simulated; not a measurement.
{"material": "amorphous Zr₀.₆Hf₀.₄O₁.₂₂N₀.₅₂ on GaN", "family": "amorphous insulators on GaN and silicon carbide", "design": {"channel": "GaN", "host": "Zr", "guest": "Hf", "share": 0.4, "nitrogen": 0.3}, "what": "one cell of amorphous Zr₀.₆Hf₀.₄O₁.₂₂N₀.₅₂", "formula": "Hf15Zr23N20O46", "method": "Quenched from the melt with the learned potential PET-MAD, which also gave the vibrations, and relaxed with its cell in r²SCAN (our DFT code). The gap with vibrations is from one snapshot, so its difference from the gap at rest is noisy. A gap is at Γ. It passes over one filled level for every 20 anions, and up to as many empty ones that are spread over fewer than ten atoms. The optical permittivity is from r²SCAN in VASP.", "check_against_measurements": {"summary": "Barriers for holes were compared with 18 photoemission values from three groups, mostly of simple oxides on GaN. A change of insulator within one group's values was 0.63 eV off, against 1.03 eV for predicting no change, but among the metal oxides alone it was hardly better than predicting no change. Barriers for electrons failed the same check (1.6 eV off, no better than no change), and oxynitrides, the interface's own dipole and the other properties are unchecked.", "properties": {"barrier for holes": {"bar": "missed, with an error in a change of 0.63 eV, where 0.5 was allowed and predicting no change gives 1.03", "least_change_taken_as_resolved": "0.65 eV"}}, "failed": {"barrier for electrons": "an error in a change of 1.63 eV, against a bar of 0.50 and 1.60 for predicting no change"}}, "known_limit": "Against 12 measured cases on GaN and SiC, ten of this method's conduction edges were within about 0.8 eV, as often high as low. MgO's was about 3 eV too low, and that of an oxide of Al and Ti 1.5 eV too high. So a change in the barrier for electrons between insulators was no better than predicting none.", "caveats": ["By our own rule, a cell is partly crystallised if its cations' strongest Bragg peak is over half a perfect crystal's. Glassy ones have 0.15 to 0.4 of it, and some lie between.", "The hybrid's gaps of these glasses can miss those of real films by about 2 eV either way. Silica's is 9.9 eV against a measured 8.9 (Afanas'ev and Stesmans, 2000), and MgO's barriers on GaN are 2.3 eV for holes and 0.1 for electrons, against a measured 1.2 and 2.8 (Supardan and colleagues, 2019)."], "quench_ps": 13.8, "partly_crystallised": false, "density_g_cm3": 6.826, "optical_permittivity_zz": 5.449, "gap_ev": {"r2scan": 2.904, "hse06": 3.71, "dielectric_dependent_pbe0": 3.932, "dielectric_dependent_pbe0_with_vibrations": 3.778}, "cations": {"Hf": {"anions_around": 6.333, "median_bond_angstrom": 2.157}, "Zr": {"anions_around": 5.913, "median_bond_angstrom": 2.131}}, "largest_force_left_ev_angstrom": 0.038, "structure_from_learned_potential": {"lattice_angstrom": [[11.301, 0.0, 0.0], [0.0, 11.301, 0.0], [0.0, 0.0, 11.301]], "sites_fractional": [["N", 0.5166, 0.8395, 0.1567], ["Hf", 0.8288, 0.0926, 0.609], ["Zr", 0.9507, 0.791, 0.643], ["O", 0.8253, 0.9183, 0.5755], ["Hf", 0.8325, 0.8741, 0.3835], ["O", 0.3054, 0.7496, 0.8158], ["O", 0.779, 0.2797, 0.2862], ["Hf", 0.7192, 0.2989, 0.1081], ["O", 0.2162, 0.0388, 0.7974], ["O", 0.5627, 0.2982, 0.2008], ["Zr", 0.4239, 0.381, 0.2925], ["O", 0.0624, 0.3578, 0.6813], ["N", 0.4256, 0.9579, 0.6366], ["O", 0.249, 0.5103, 0.8373], ["Zr", 0.9998, 0.5829, 0.4374], ["Zr", 0.0198, 0.2793, 0.0461], ["O", 0.1119, 0.438, 0.0692], ["O", 0.2698, 0.9038, 0.006], ["Zr", 0.3317, 0.615, 0.4564], ["O", 0.4308, 0.1535, 0.902], ["O", 0.7818, 0.497, 0.5484], ["Hf", 0.8382, 0.0096, 0.1335], ["N", 0.2934, 0.3297, 0.1822], ["O", 0.256, 0.5099, 0.5965], ["N", 0.9307, 0.106, 0.7651], ["O", 0.6522, 0.2016, 0.9666], ["O", 0.2122, 0.9708, 0.5415], ["O", 0.5411, 0.3153, 0.4242], ["O", 0.1008, 0.7261, 0.064], ["O", 0.8703, 0.1713, 0.0374], ["Zr", 0.5283, 0.8297, 0.5414], ["Zr", 0.2642, 0.8924, 0.6996], ["Zr", 0.6884, 0.8953, 0.8151], ["O", 0.9628, 0.1734, 0.5269], ["O", 0.2759, 0.4498, 0.3891], ["N", 0.7244, 0.9465, 0.9895], ["O", 0.8973, 0.3542, 0.8692], ["Zr", 0.6296, 0.1766, 0.3351], ["N", 0.6572, 0.4479, 0.0168], ["Zr", 0.4107, 0.7913, 0.9564], ["O", 0.6696, 0.0922, 0.1744], ["O", 0.1646, 0.6593, 0.3992], ["N", 0.8754, 0.0446, 0.315], ["N", 0.2326, 0.9712, 0.284], ["O", 0.2169, 0.1995, 0.6194], ["Zr", 0.5506, 0.0609, 0.0288], ["Hf", 0.9865, 0.7765, 0.9189], ["O", 0.8624, 0.6748, 0.0208], ["Zr", 0.3486, 0.1071, 0.5245], ["Zr", 0.9319, 0.218, 0.3573], ["Hf", 0.1384, 0.4173, 0.2572], ["O", 0.0847, 0.8195, 0.7559], ["Zr", 0.6796, 0.7937, 0.0818], ["Zr", 0.1779, 0.6197, 0.7186], ["N", 0.8089, 0.8403, 0.2012], ["Hf", 0.8135, 0.5047, 0.9538], ["O", 0.1433, 0.2306, 0.9126], ["O", 0.1398, 0.0903, 0.0883], ["Zr", 0.2738, 0.0939, 0.96], ["Zr", 0.8904, 0.4432, 0.6854], ["N", 0.0407, 0.4012, 0.4262], ["N", 0.4631, 0.2022, 0.6314], ["N", 0.7824, 0.5511, 0.7796], ["N", 0.4563, 0.556, 0.2666], ["Zr", 0.1392, 0.9088, 0.1303], ["Hf", 0.5334, 0.5583, 0.0843], ["O", 0.0118, 0.839, 0.4854], ["O", 0.8543, 0.8101, 0.8033], ["Hf", 0.6027, 0.3016, 0.591], ["O", 0.0568, 0.6191, 0.8697], ["O", 0.2585, 0.741, 0.5885], ["Zr", 0.7971, 0.193, 0.8507], ["Hf", 0.1806, 0.8454, 0.4128], ["Zr", 0.1941, 0.5683, 0.9872], ["Hf", 0.4136, 0.9494, 0.2651], ["Hf", 0.9439, 0.7054, 0.1912], ["Hf", 0.2398, 0.1642, 0.2285], ["N", 0.0611, 0.2527, 0.228], ["N", 0.3853, 0.7964, 0.385], ["N", 0.6492, 0.8401, 0.4116], ["O", 0.5167, 0.6468, 0.5059], ["Hf", 0.4995, 0.0777, 0.7545], ["O", 0.9799, 0.9206, 0.0361], ["N", 0.5089, 0.9296, 0.8866], ["Zr", 0.1819, 0.3555, 0.5325], ["N", 0.3907, 0.0806, 0.1284], ["N", 0.6815, 0.0625, 0.7447], ["O", 0.7052, 0.167, 0.4964], ["O", 0.0541, 0.824, 0.2659], ["Hf", 0.5475, 0.7125, 0.3101], ["O", 0.8773, 0.395, 0.0892], ["O", 0.5547, 0.4532, 0.6635], ["O", 0.6258, 0.7685, 0.6852], ["O", 0.0223, 0.5576, 0.2446], ["Zr", 0.0903, 0.1892, 0.7466], ["O", 0.6595, 0.6388, 0.1848], ["O", 0.2704, 0.2207, 0.4014], ["Zr", 0.6602, 0.5848, 0.6464], ["O", 0.4779, 0.0665, 0.3847], ["O", 0.3614, 0.6236, 0.0348], ["O", 0.7665, 0.2853, 0.6884], ["O", 0.874, 0.689, 0.3645], ["O", 0.5751, 0.6911, 0.9635], ["N", 0.0013, 0.6133, 0.6223]]}, "structure_after_r2scan": {"lattice_angstrom": [[10.738, 0.036, 0.203], [0.036, 11.173, -0.048], [0.203, -0.048, 11.748]], "sites_fractional": [["N", 0.5303, 0.7885, 0.1784], ["Hf", 0.8393, 0.1026, 0.6105], ["Zr", 0.9295, 0.7826, 0.6483], ["O", 0.8372, 0.9284, 0.5669], ["Hf", 0.8555, 0.8816, 0.3757], ["O", 0.2996, 0.7445, 0.8088], ["O", 0.7866, 0.2848, 0.2725], ["Hf", 0.7211, 0.3205, 0.1054], ["O", 0.2233, 0.0357, 0.8002], ["O", 0.5665, 0.2785, 0.2], ["Zr", 0.4427, 0.3844, 0.2914], ["O", 0.0639, 0.3629, 0.6857], ["N", 0.4256, 0.9629, 0.6346], ["O", 0.2492, 0.5052, 0.8359], ["Zr", 0.9933, 0.5994, 0.4343], ["Zr", 0.0308, 0.2807, 0.0615], ["O", 0.1302, 0.439, 0.0825], ["O", 0.2479, 0.8869, 0.0074], ["Zr", 0.346, 0.6113, 0.4613], ["O", 0.4227, 0.1674, 0.9071], ["O", 0.7522, 0.474, 0.5586], ["Hf", 0.839, 0.0216, 0.1364], ["N", 0.3057, 0.3209, 0.1947], ["O", 0.2597, 0.5022, 0.5928], ["N", 0.9396, 0.1112, 0.7633], ["O", 0.6546, 0.2222, 0.9739], ["O", 0.2013, 0.9632, 0.5406], ["O", 0.55, 0.3161, 0.4174], ["O", 0.0779, 0.7183, 0.0683], ["O", 0.871, 0.183, 0.0417], ["Zr", 0.5326, 0.8375, 0.5318], ["Zr", 0.2572, 0.8906, 0.6906], ["Zr", 0.6664, 0.8953, 0.8209], ["O", 0.9812, 0.1752, 0.5246], ["O", 0.2895, 0.4421, 0.3944], ["N", 0.7132, 0.9576, 0.9888], ["O", 0.876, 0.3637, 0.8569], ["Zr", 0.6411, 0.1697, 0.3309], ["N", 0.6412, 0.4655, 0.0239], ["Zr", 0.3983, 0.7894, 0.9401], ["O", 0.6594, 0.0703, 0.1814], ["O", 0.1789, 0.6515, 0.3935], ["N", 0.8914, 0.0495, 0.3055], ["N", 0.2373, 0.9498, 0.2781], ["O", 0.2268, 0.1996, 0.6258], ["Zr", 0.55, 0.0781, 0.0236], ["Hf", 0.9856, 0.7891, 0.9159], ["O", 0.85, 0.6891, 0.0062], ["Zr", 0.3524, 0.1035, 0.5199], ["Zr", 0.9333, 0.2296, 0.3669], ["Hf", 0.1467, 0.4203, 0.267], ["O", 0.0753, 0.8141, 0.7453], ["Zr", 0.6904, 0.8016, 0.0745], ["Zr", 0.1765, 0.6081, 0.7166], ["N", 0.8098, 0.8466, 0.2002], ["Hf", 0.7992, 0.5179, 0.9415], ["O", 0.1449, 0.2254, 0.9253], ["O", 0.1382, 0.0878, 0.1024], ["Zr", 0.2727, 0.075, 0.9676], ["Zr", 0.8825, 0.4431, 0.6836], ["N", 0.0345, 0.4071, 0.4294], ["N", 0.4767, 0.1991, 0.6159], ["N", 0.7697, 0.5609, 0.7735], ["N", 0.4867, 0.5613, 0.2747], ["Zr", 0.1228, 0.897, 0.1427], ["Hf", 0.5253, 0.5907, 0.1009], ["O", 0.0041, 0.7988, 0.4829], ["O", 0.8449, 0.8189, 0.8093], ["Hf", 0.6119, 0.3163, 0.5781], ["O", 0.0479, 0.6211, 0.8694], ["O", 0.2675, 0.7279, 0.5948], ["Zr", 0.7944, 0.1954, 0.8493], ["Hf", 0.1876, 0.8393, 0.4118], ["Zr", 0.1862, 0.5668, 0.9817], ["Hf", 0.4341, 0.925, 0.2685], ["Hf", 0.9136, 0.6802, 0.1831], ["Hf", 0.2468, 0.1548, 0.2353], ["N", 0.0634, 0.2593, 0.2341], ["N", 0.3859, 0.8049, 0.4058], ["N", 0.6553, 0.8662, 0.4033], ["O", 0.5455, 0.6494, 0.4965], ["Hf", 0.4848, 0.0933, 0.7527], ["O", 0.9778, 0.93, 0.0291], ["N", 0.4816, 0.944, 0.8867], ["Zr", 0.1766, 0.3486, 0.5306], ["N", 0.3933, 0.0595, 0.125], ["N", 0.675, 0.0636, 0.7532], ["O", 0.7354, 0.1815, 0.4812], ["O", 0.0301, 0.8077, 0.2736], ["Hf", 0.6255, 0.6959, 0.3205], ["O", 0.8851, 0.4179, 0.0702], ["O", 0.5249, 0.4524, 0.6617], ["O", 0.6217, 0.7761, 0.6805], ["O", 0.0157, 0.5554, 0.2555], ["Zr", 0.104, 0.1963, 0.7596], ["O", 0.7155, 0.6279, 0.1765], ["O", 0.2482, 0.2063, 0.4073], ["Zr", 0.6368, 0.5855, 0.6548], ["O", 0.473, 0.0714, 0.3722], ["O", 0.3523, 0.6299, 0.0387], ["O", 0.7631, 0.2752, 0.685], ["O", 0.8302, 0.6764, 0.3661], ["O", 0.5773, 0.7118, 0.9542], ["N", 0.989, 0.6051, 0.6185]]}, "run_times": ["r²SCAN and HSE06 on the channel's crystal in our DFT code (4 atoms): 11 s on 16 vCPUs (Intel Xeon).", "melt, quench and vibrations of the glass with PET-MAD, 6 runs (104 atoms): 1,977 to 2,547 s each on 4 vCPUs (AMD EPYC).", "r²SCAN relaxation of the glass in our DFT code, 6 runs (104 atoms): 116 to 1,051 s each on 16 vCPUs (AMD EPYC, Intel Xeon).", "levels of the glass in our DFT code, once with HSE06 and twice with dielectric-dependent PBE0, 6 runs (104 atoms): 361 to 613 s each on 16 vCPUs (AMD EPYC, Intel Xeon).", "melt and quench of the insulator on the channel with PET-MAD, 10 runs (285 atoms): 1,681 to 1,999 s each on 16 vCPUs (AMD EPYC).", "r²SCAN relaxation of the stack in our DFT code, 10 runs (375 atoms): 446 to 1,885 s each on 16 vCPUs (AMD EPYC, Intel Xeon)."]}